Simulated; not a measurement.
{"material": "amorphous C₄₄Si₃₆H₂₀ at 2.317 g/cm³", "nominal_atomic_percent": {"C": 44.0, "H": 20.0, "Si": 36.0}, "how_its_cells_were_made": "Learned potentials (NEPs) cooled 6 melts of about 118 atoms (starting temperature 3600 to 4000 K) at 7.9 to 34 K/ps, at the stated density. Of several coolings of each, the amorphous one of lowest energy was annealed by the learned potential PET-MAD. The amorphous ones were 6 from the NEP fitted to PBEsol. VASP, in r²SCAN+rVV10 without spin, then relaxed each glass's atoms at 0 K. Springs hindered gas molecules from forming while it was hot. The density is an input. So fast a quench leaves far more dangling bonds than a real film has, and the composition may really crystallise or unmix.", "cell": "Number 2 of 6. One cell's values scatter about the glass's.", "atoms_in_the_cell": {"C": 53, "H": 24, "Si": 43}, "structure": {"method": "A learned potential's quench, last relaxed in r²SCAN+rVV10 by our DFT code.", "cubic_cell_side_angstrom": 11.022, "positions_angstrom": {"C": [[0.73, 6.98, 7.69], [7.7, 4.51, 5.34], [7.5, 7.41, 4.86], [7.19, 9.89, 10.44], [7.88, 0.91, 1.88], [6.79, 1.66, 7.06], [0.05, 4.61, 5.1], [2.46, 7.05, 5.25], [2.02, 3.23, 2.89], [0.91, 6.15, 2.26], [4.29, 3.05, 5.09], [10.18, 10.45, 4.08], [5.69, 7.69, 1.37], [3.58, 5.27, 8.6], [9.56, 5.56, 7.22], [6.12, 4.7, 0.34], [8.99, 8.15, 8.95], [0.78, 1.12, 8.59], [5.02, 10.58, 1.66], [9.68, 8.15, 5.95], [3.56, 6.58, 0.31], [2.33, 0.89, 0.52], [3.45, 5.99, 3.27], [2.87, 8.87, 2.28], [6.47, 9.48, 7.3], [4.96, 8.91, 4.46], [4.43, 9.67, 9.8], [5.19, 2.53, 2.25], [5.61, 1.66, 10.43], [8.03, 2.47, 1.44], [3.88, 0.22, 6.66], [7.26, 10.79, 4.86], [4.4, 5.09, 2.78], [1.32, 1.85, 5.68], [5.92, 0.57, 4.51], [2.71, 5.8, 4.52], [9.39, 10.73, 7.37], [6.05, 7.06, 9.32], [10.24, 10.49, 10.65], [2.99, 3.54, 0.21], [3.72, 8.23, 7.33], [7.12, 4.15, 4.0], [9.12, 2.17, 4.49], [8.57, 1.58, 9.7], [3.22, 4.41, 7.62], [10.96, 2.37, 0.27], [7.0, 4.01, 8.52], [9.08, 7.32, 4.87], [9.61, 2.81, 7.17], [5.03, 6.09, 6.18], [8.96, 4.63, 10.12], [2.97, 0.38, 3.67], [1.22, 9.79, 6.26]], "H": [[0.2, 6.9, 2.65], [2.41, 8.91, 3.27], [1.59, 9.85, 5.23], [0.44, 5.72, 1.36], [6.76, 7.87, 1.45], [7.32, 9.15, 0.22], [2.66, 3.5, 7.84], [1.1, 2.17, 8.59], [6.27, 4.14, 7.73], [9.43, 7.61, 3.88], [7.16, 7.19, 3.83], [10.23, 9.52, 3.49], [1.04, 6.78, 8.72], [0.02, 0.04, 3.8], [9.15, 7.62, 9.9], [3.27, 1.81, 9.03], [1.38, 5.37, 10.11], [7.36, 6.48, 7.29], [0.37, 9.36, 8.57], [9.76, 5.31, 10.45], [0.89, 4.17, 7.81], [10.54, 9.63, 0.25], [3.35, 9.85, 9.97], [2.02, 10.95, 3.95]], "Si": [[5.93, 0.85, 2.61], [8.29, 3.14, 3.13], [6.67, 9.04, 5.3], [5.12, 5.89, 1.23], [10.74, 2.76, 5.59], [4.17, 7.67, 5.58], [6.87, 2.16, 8.96], [8.49, 0.14, 10.97], [8.67, 0.46, 3.77], [4.27, 10.64, 4.82], [3.13, 10.8, 1.85], [1.9, 8.06, 6.76], [2.57, 2.13, 4.34], [8.11, 2.75, 6.06], [7.56, 10.95, 6.79], [9.38, 5.43, 5.39], [0.62, 0.81, 10.49], [4.79, 8.89, 2.51], [3.82, 4.69, 5.88], [1.25, 4.84, 3.64], [9.24, 2.89, 10.95], [8.9, 4.24, 8.25], [4.6, 9.79, 7.8], [2.59, 7.07, 1.86], [9.99, 9.71, 8.92], [5.4, 3.7, 3.68], [4.85, 7.86, 10.62], [6.25, 2.94, 0.79], [4.67, 6.68, 7.99], [3.64, 1.95, 10.46], [0.36, 5.26, 6.97], [7.16, 8.63, 8.89], [9.88, 1.33, 8.2], [3.64, 3.53, 1.94], [5.57, 10.75, 10.86], [6.83, 6.05, 5.99], [9.88, 7.28, 7.59], [1.82, 0.52, 6.9], [1.51, 2.57, 1.11], [7.01, 5.27, 9.9], [2.85, 5.18, 10.33], [5.2, 1.6, 6.02], [10.37, 9.87, 5.9]]}}, "density": {"method": "It's an input.", "g_per_cm3": 2.32}, "pressure": {"method": "The static pressure at that density, in r²SCAN+rVV10 by our DFT code.", "known_error": "It was within 1.5 GPa of VASP's in 19 films. It depends on the quench, and isn't a prediction of a deposited film's stress.", "gpa": -5.6}, "thermal_conductivity": {"method": "Calculated by the harmonic theory of Allen and Feldman, in r²SCAN+rVV10 without spin, by our plane-wave PAW DFT code. That relaxed the cell's atoms again at its volume, to 0.003 eV/Å, and found its force constants by perturbation theory, at 500 eV and the k-point (¼, ¼, ¼). They were interpolated to 4×4×4 wavevectors. The long-ranged forces of the Born charges are left out in this cell, where the filled and empty levels at that k-point, which may be a defect's, lie within 0.5 eV, and the levels there are smeared by 0.05 eV. A mode's diffusivity sums its couplings to the others by the heat flux, and we gave that sum's delta function a Gaussian's standard deviation of 1.7 meV, which is four spacings of the lower half of the modes. The modes have Bose–Einstein statistics, and the structure is frozen at every temperature. Anharmonicity, the long free paths of sound waves, any electrons' heat and a film's interfaces are left out.", "known_error": "It failed its check, and can read far too low. For 17 films of silicon nitride, silicon and carbon at room temperature, it gave a median 0.7 of the measured value, and 0.4 to 1.0 for eight in ten. It told them apart no better than one constant does. Hydrogenated silicon came out at a third of the measured value, and a bulk diamond-like carbon at under a tenth. Three carbon films read 0.8 to 1.5 at room temperature, and 0.4 to 0.9 at 100 K.", "cautions": ["Some of these results are doubtful; see the notes after them."], "at_300_k_w_per_m_k": 0.982, "along_x_y_and_z_at_300_k_w_per_m_k": [0.855, 1.14, 0.954], "by_temperature_w_per_m_k": {"100 K": 0.415, "150 K": 0.638, "200 K": 0.796, "250 K": 0.906, "300 K": 0.982, "400 K": 1.08, "500 K": 1.13, "600 K": 1.16}, "notes_on_the_results": {"cautions": ["In this cell, halving or doubling the Gaussian changes the value at 100 K by 21%."]}}, "run_times": ["r²SCAN+rVV10 relaxation, perturbation theory and Allen–Feldman sums in our DFT code (120 atoms): 597 s on 16 vCPUs (AMD EPYC)."]}